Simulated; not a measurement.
{"material": "ZrO2 with Sc on 9.38% of the cation sites and V on 9.38% of the cation sites, stress-free", "series": ["Fluorite oxides with 3 Sc on cation sites and 3 V on cation sites, in a cell of 32 formula units, stress-free: the host changes", "ZrO2 with 3 X on cation sites and 3 V on cation sites, in a cell of 32 formula units, stress-free: the element X changes", "ZrO2 with n Sc on cation sites and n V on cation sites, in a cell of 32 formula units, stress-free: the number n changes"], "method": "Plane-wave PAW DFT in our DFT code, with static nuclei, in a neutral periodic cell of 32 formula units, Zr26Sc3V3O64. Structures were searched with the learned potential PET-MAD, which also proposed the steps, and relaxed on r²SCAN+rVV10's forces at the k-point (¼, ¼, ¼). Values in r²SCAN, PBEsol and LDA are each relaxed again in that functional, on its own lattice, and HSE06's are single points on the r²SCAN+rVV10 structures. Energies, gaps and charges are taken on four k-points that include Γ, after a search for lower electronic states, which also tries spin in the main method, and in the others if the gap is narrow. A gap is between the last filled and the first empty level there, a defect's included. The smooth cutoff is centred at 570 eV, or 510 eV in HSE06. The cell's edges are free and its angles held. The polar phase's long axis is a, its polar and spacer layers alternate along b, and its polar axis is c. Space groups are those of the pure oxides. The starting state was tested for a plateau by relaxing its atoms further, towards 0.001 eV/Å, and then its cell if they moved, and any fall of over 0.5 meV per formula unit was kept. The reversed states and any minimum on a route weren't tested so. The cations are in one fixed quasi-random arrangement. Coordinations are Hoppe's effective ones, with their weighted bond lengths. The dopants' and vacancies' sites aren't searched again in the reversed state, so it can differ in energy. Uniform reversal is a climbing elastic band on which the rows of anions along c are held in step, as is the ions' net shift along a and b. The atoms are otherwise free. A barrier is its top over the starting state. That top wasn't tested for a second unstable direction, so a lower way may lie beside it. The polarisation is half the charge that a reversal moves along c, by Berry phases. Those phases, and the images' and the reversed state's energies, are at (¼, ¼, ¼). The steepest slope is the field along c at which the band's own path would run downhill throughout. Nothing is relaxed in a field, so it only estimates the intrinsic coercive field. Real films switch by nuclei and moving walls, at lower fields. The free path holds no atoms, and its barrier depends on the cell's size. It was searched with PET-MAD, on which its way between the saddles rests. The other methods have only the saddle that is highest in the main one.", "known_errors": ["The checks against measurements give mean differences, for r²SCAN+rVV10 unless another method is named. Our marks were set beforehand. A value's is in brackets, and changes between compositions or stresses have to be within 50% of their size, with 80% going the right way.", "The polarisation by the tetragonal route, against spontaneous ones inferred from Y-doped HfO2 films: 12% off on 3 values (mark 20%). This met our marks.", "That polarisation, against √3 times the remanent one of (111) HfO2 films with Ce, Y or Zr: 2.1 times as large on 5 values (mark 20%); the changes are 46% off; 2 of 2 go the right way. This missed our marks. A remanent value counts only the part of a film that is polar and switches.", "The steepest slope of a uniform reversal's energy against its polarisation, on the route where it's least, against the coercive fields along c of (111) HfO2 films with Ce, Y or Zr: 7.7 times as large on 5 values (mark 50%). This missed our marks. Films switch by nuclei and moving walls.", "Barriers have no measured values. Other dopants weren't checked, nor the effects of vacancies or strain.", "VASP's r²SCAN+rVV10 differs by 4% on 22 barriers (of 74 meV per formula unit on average).", "In undoped crystals, on 24 barriers (of 106 meV per formula unit on average), the differences from the RPA are 5% for r²SCAN+rVV10, 7% for r²SCAN, 5% for PBEsol, 9% for LDA and 12% for HSE06.", "The free path is searched twice, the second time harder, and the lower sound one is kept. ", "Our DFT code warns that the Berry phases' mesh is coarse, but 2×2×4 k-points changed 15 polarisations by 0.3% at most.", "Another quasi-random arrangement of the dopants changed 48 uniform barriers by 11% on average, and 37 meV per formula unit at most."], "doubts": ["Some of these results are doubtful; see the notes after them."], "starting_state": {"r²SCAN+rVV10": {"a_b_c_A": [5.29, 5.023, 5.069], "volume_per_cation_site_A3": 33.68, "by_element": {"Sc": {"coordination": 6.2, "bond_A": 2.138, "bader_charge_e": 2.13}, "Zr": {"coordination": 6.5, "bond_A": 2.133, "bader_charge_e": 2.69}, "V": {"coordination": 4.3, "bond_A": 1.811, "bader_charge_e": 2.35}, "O": {"coordination": 3.1, "bond_A": 2.083, "bader_charge_e": -1.3}}, "mean_anion_shifts_from_fluorite_A": {"tetragonal_along_a": 0.388, "polar_along_c": 0.233, "antipolar_along_c": 0.267}}, "gap_eV": {"r²SCAN+rVV10": 2.02, "HSE06": 3.18}}, "uniform_reversal": {"by the tetragonal structure": {"motion": "The threefold oxygens go back through their fluorite sites, and the same layers end polar.", "barrier_meV_per_formula_unit": {"r²SCAN+rVV10": 20.1, "PBEsol": 23.4, "LDA": 17.1, "HSE06": 25.1}, "polarisation_uC_per_cm2": {"r²SCAN+rVV10": 42.8, "r²SCAN": 40.7, "PBEsol": 43.9, "LDA": 47.3}, "steepest_slope_as_a_field_there_and_back_MV_per_cm": {"r²SCAN+rVV10": [5.6, 10.1], "PBEsol": [6.2, 9.4], "LDA": [7.4, 10.8]}, "reversed_state's_energy_meV_per_formula_unit": {"r²SCAN+rVV10": 0.6, "r²SCAN": -1.0, "PBEsol": 1.9, "LDA": 3.3}, "no_field": "In r²SCAN the band takes another way, or is too irregular for one.", "r²SCAN+rVV10": {"band": "It began as a straight one by the undistorted tetragonal structure, since a band by way of the relaxed tetragonal minimum was higher.", "anions'_mean_travel_against_the_cations_A": 0.451, "effective_charge_of_an_anion_over_that_travel_e": -1.99, "images": {"charge_switched_uC_per_cm2": [0.0, 6.3, 13.5, 22.1, 30.8, 37.2, 42.6, 45.1, 49.6, 62.1, 73.5, 80.2, 85.6], "energy_meV_per_formula_unit": [0.0, 4.2, 11.5, 17.1, 19.7, 19.9, 14.7, 13.2, 15.3, 14.0, 11.0, 4.4, 0.6], "largest_force_left_eV_per_A": 0.08}}, "top": {"r²SCAN+rVV10": {"a_b_c_A": [5.223, 5.069, 5.05], "volume_per_cation_site_A3": 33.42, "by_element": {"Sc": {"coordination": 6.3, "bond_A": 2.15, "bader_charge_e": 2.14}, "Zr": {"coordination": 6.4, "bond_A": 2.136, "bader_charge_e": 2.69}, "V": {"coordination": 4.1, "bond_A": 1.784, "bader_charge_e": 2.35}, "O": {"coordination": 2.9, "bond_A": 2.076, "bader_charge_e": -1.3}}, "mean_anion_shifts_from_fluorite_A": {"tetragonal_along_a": 0.307, "polar_along_c": 0.032, "antipolar_along_c": 0.064}}, "gap_eV": {"r²SCAN+rVV10": 2.34, "HSE06": 3.49}}}, "with the layers changing roles": {"motion": "The spacer layers turn polar as the polar ones turn into spacers. Halfway is the Pbcn structure, or the tetragonal one where the antipolar shift vanishes.", "no_band_to_a_reversed_state": "In r²SCAN+rVV10 the reversed state distorted past our own limits for counting it as that phase, or changed its variant. It ended 0.23 Å rms from the pure polar phase, with 4 atoms over 0.7 Å from its sites, and 19% of the way to the monoclinic phase."}, "across the cation planes": {"motion": "The threefold oxygens go on through a plane of cations, by the Pbcm structure. That moves charge the opposite way to the other two routes.", "barrier_meV_per_formula_unit": {"r²SCAN+rVV10": 102.9, "r²SCAN": 122.2, "PBEsol": 104.7, "LDA": 91.2, "HSE06": 143.9}, "polarisation_uC_per_cm2": {"r²SCAN+rVV10": 77.8, "r²SCAN": 79.1, "PBEsol": 77.2, "LDA": 76.2}, "steepest_slope_as_a_field_there_and_back_MV_per_cm": {"r²SCAN+rVV10": [12.2, 8.8], "r²SCAN": [14.4, 10.9], "PBEsol": [12.8, 9.0], "LDA": [12.5, 9.4]}, "reversed_state's_energy_meV_per_formula_unit": {"r²SCAN+rVV10": 0.7, "r²SCAN": -0.9, "PBEsol": 2.0, "LDA": 3.3}, "r²SCAN+rVV10": {"anions'_mean_travel_against_the_cations_A": 0.816, "effective_charge_of_an_anion_over_that_travel_e": -2.0, "images": {"charge_switched_uC_per_cm2": [0.0, 8.3, 18.2, 30.8, 43.1, 58.6, 74.6, 95.0, 111.2, 124.0, 135.9, 148.2, 155.6], "energy_meV_per_formula_unit": [0.0, 9.6, 30.2, 61.9, 81.8, 96.1, 102.7, 91.3, 72.5, 51.7, 29.8, 9.2, 0.7], "largest_force_left_eV_per_A": 0.08}}, "top": {"r²SCAN+rVV10": {"a_b_c_A": [5.233, 4.945, 5.014], "volume_per_cation_site_A3": 32.43, "by_element": {"Sc": {"coordination": 5.9, "bond_A": 2.124, "bader_charge_e": 2.12}, "Zr": {"coordination": 6.3, "bond_A": 2.132, "bader_charge_e": 2.67}, "V": {"coordination": 5.3, "bond_A": 1.875, "bader_charge_e": 2.34}, "O": {"coordination": 3.0, "bond_A": 2.08, "bader_charge_e": -1.29}}, "mean_anion_shifts_from_fluorite_A": {"tetragonal_along_a": 0.363, "polar_along_c": 0.617, "antipolar_along_c": 0.618}}, "gap_eV": {"r²SCAN+rVV10": 2.13, "HSE06": 3.24}}}}, "easiest_uniform_route": {"r²SCAN+rVV10": "by the tetragonal structure", "PBEsol": "by the tetragonal structure", "LDA": "by the tetragonal structure", "HSE06": "by the tetragonal structure"}, "lowest_free_path_found": {"search": "PET-MAD relaxed 8 paths, towards 2 reversed states. The one that was kept, by its r²SCAN+rVV10 top, began as the route by the tetragonal structure, taken as a moving front. It has 5 high summits in PET-MAD, of which r²SCAN+rVV10 refined 1.", "barrier_meV_per_formula_unit": {"r²SCAN+rVV10": 7.0, "r²SCAN": 5.9, "PBEsol": 9.7, "LDA": 9.0, "HSE06": 4.4}, "PET-MAD": {"deepest_well_on_the_way_under_both_polar_states_meV_per_formula_unit": 8}, "r²SCAN+rVV10": {"barrier_eV_per_cell": 0.22, "barrier_over_the_lowest_uniform_one": 0.35, "rows_of_oxygen_at_the_top": {"under a fifth of the way": 6, "on their way": 2, "over four fifths of the way": 0}}, "top": {"r²SCAN+rVV10": {"a_b_c_A": [5.268, 5.053, 5.07], "volume_per_cation_site_A3": 33.75, "by_element": {"Sc": {"coordination": 5.8, "bond_A": 2.124, "bader_charge_e": 2.13}, "Zr": {"coordination": 6.3, "bond_A": 2.127, "bader_charge_e": 2.69}, "V": {"coordination": 4.4, "bond_A": 1.801, "bader_charge_e": 2.35}, "O": {"coordination": 2.9, "bond_A": 2.071, "bader_charge_e": -1.3}}, "mean_anion_shifts_from_fluorite_A": {"tetragonal_along_a": 0.362, "polar_along_c": 0.124, "antipolar_along_c": 0.149}}, "gap_eV": {"r²SCAN+rVV10": 2.49, "HSE06": 3.64}}}, "changes": {"from": "ZrO2, stress-free", "the barrier to uniform reversal by the tetragonal structure, in meV per formula unit": {"r²SCAN+rVV10": -22.1, "PBEsol": -18.1, "LDA": -21.9, "HSE06": -16.0, "methods_agree_on_the_sign": "yes among these, but there is no value in r²SCAN"}, "the barrier to uniform reversal across the cation planes, in meV per formula unit": {"r²SCAN+rVV10": -26.2, "r²SCAN": -20.2, "PBEsol": -30.1, "LDA": -39.5, "HSE06": -19.9, "methods_agree_on_the_sign": "yes"}, "the barrier on the lowest free path found, in meV per formula unit": {"r²SCAN+rVV10": -35.2, "r²SCAN": -34.9, "PBEsol": -31.9, "LDA": -29.3, "HSE06": -36.5, "methods_agree_on_the_sign": "yes", "note": "The two paths differ in kind, as only one has its rows in step at its top."}, "the polarisation that reverses by the tetragonal structure, in μC/cm²": {"r²SCAN+rVV10": -10.9, "r²SCAN": -11.0, "PBEsol": -10.6, "LDA": -9.1, "methods_agree_on_the_sign": "yes"}, "the polarisation that reverses across the cation planes, in μC/cm²": {"r²SCAN+rVV10": 11.3, "r²SCAN": 11.3, "PBEsol": 11.0, "LDA": 10.1, "methods_agree_on_the_sign": "yes"}}, "r²SCAN+rVV10_structure_at_the_top_by_the_tetragonal_structure": {"cell_A": [[10.445, 0.0, 0.0], [0.0, 10.137, 0.0], [0.0, 0.0, 10.1]], "fractional_positions": {"Sc": "0.0009 0.0102 0.0170; 0.5042 0.2452 0.2705; 0.5119 0.4834 0.5214", "Zr": "0.0073 0.0001 0.5086; 0.0023 0.2501 0.2644; 0.0017 0.2495 0.7672; 0.9957 0.5115 0.0108; 0.0083 0.4900 0.5150; 0.0079 0.7611 0.2590; 0.9922 0.7504 0.7642; 0.2466 0.0130 0.2538; 0.2431 0.9961 0.7604; 0.2563 0.2408 0.0019; 0.2679 0.2498 0.5104; 0.2467 0.4978 0.7669; 0.2627 0.7557 0.0170; 0.2485 0.7480 0.5093; 0.5080 0.0050 0.0156; 0.5009 0.9945 0.5123; 0.4969 0.2487 0.7611; 0.4992 0.5077 0.0106; 0.5076 0.7482 0.2662; 0.7438 0.0029 0.2667; 0.7607 0.0016 0.7692; 0.7448 0.2553 0.0136; 0.7589 0.2394 0.5152; 0.7570 0.4946 0.7589; 0.7614 0.7675 0.0192; 0.7486 0.7325 0.5106", "V": "0.2291 0.5030 0.2608; 0.4867 0.7462 0.7603; 0.7269 0.4985 0.2650", "O": "0.1438 0.1413 0.1372; 0.1124 0.1336 0.3863; 0.1517 0.1173 0.6311; 0.1120 0.1309 0.8864; 0.0727 0.4042 0.1600; 0.1669 0.3900 0.3862; 0.1113 0.3665 0.6385; 0.1465 0.3805 0.8985; 0.1657 0.6313 0.1500; 0.0854 0.6322 0.3923; 0.1573 0.6169 0.6347; 0.0973 0.6300 0.8872; 0.1120 0.8876 0.1480; 0.1560 0.8863 0.3978; 0.0943 0.8715 0.6452; 0.1592 0.8801 0.8992; 0.3926 0.1469 0.1322; 0.3616 0.0994 0.3926; 0.4016 0.1274 0.6347; 0.3603 0.1089 0.8859; 0.3178 0.4120 0.1526; 0.4164 0.3466 0.4113; 0.3595 0.3785 0.6499; 0.4003 0.3617 0.9030; 0.4202 0.6538 0.1203; 0.3262 0.6003 0.3647; 0.4108 0.6332 0.6505; 0.3415 0.6105 0.8975; 0.3627 0.8950 0.1394; 0.4057 0.8436 0.4078; 0.3431 0.8723 0.6440; 0.4154 0.8539 0.8870; 0.6447 0.1214 0.1345; 0.6122 0.1259 0.3903; 0.6512 0.0950 0.6310; 0.6084 0.1489 0.8915; 0.5785 0.3838 0.1480; 0.6692 0.3828 0.3856; 0.6167 0.3500 0.6409; 0.6499 0.4053 0.9025; 0.6649 0.6225 0.1488; 0.5888 0.6222 0.3942; 0.6603 0.5991 0.6288; 0.5824 0.6578 0.8751; 0.6108 0.8717 0.1425; 0.6510 0.8756 0.3971; 0.5816 0.8401 0.6557; 0.6608 0.9057 0.9073; 0.8908 0.1572 0.1317; 0.8626 0.1070 0.3888; 0.9031 0.1226 0.6376; 0.8563 0.1341 0.8861; 0.8208 0.4118 0.1539; 0.9151 0.3493 0.4086; 0.8616 0.3697 0.6439; 0.8984 0.3762 0.8965; 0.9167 0.6597 0.1185; 0.8290 0.5939 0.3668; 0.9050 0.6219 0.6294; 0.8408 0.6304 0.8844; 0.8600 0.8987 0.1415; 0.9024 0.8532 0.3995; 0.8367 0.8638 0.6442; 0.9056 0.8785 0.8919"}}, "notes_on_the_results": {"doubts": ["In r²SCAN the band by the tetragonal structure settled on another way than in r²SCAN+rVV10, so its top (24.5 meV per formula unit) isn't counted as this route's barrier.", "On the free path HSE06 has only a point at the r²SCAN+rVV10 top, and is much lower there. Its own top may lie elsewhere on that path and be higher."]}, "run_times": ["tighter r²SCAN+rVV10 relaxations of the phases in our DFT code, 11 runs (96 atoms): 48 to 79 s each on 8 vCPUs (AMD EPYC 9755).", "one route's r²SCAN+rVV10 relaxations and elastic bands in our DFT code, with starts and steps from PET-MAD, 4 runs (96 atoms): 236 to 1,149 s each on 8 vCPUs (AMD EPYC 9755).", "a search for paths with PET-MAD, and its r²SCAN+rVV10 saddles in our DFT code, 2 runs (96 atoms): 895 to 1,158 s each on 16 vCPUs (AMD EPYC 9755, Intel Xeon 6975P-C).", "r²SCAN+rVV10 single points in our DFT code, with a search for lower electronic states and Bader charges (96 atoms): 1,880 s on 8 vCPUs (AMD EPYC 9755).", "the phases, bands and saddle relaxed again in r²SCAN, in our DFT code, with steps from PET-MAD (96 atoms): 3,381 s on 8 vCPUs (AMD EPYC 9755).", "tighter r²SCAN relaxations of the phases in our DFT code (96 atoms): 230 s on 8 vCPUs (AMD EPYC 9755).", "r²SCAN single points in our DFT code, with a search for lower electronic states (96 atoms): 483 s on 8 vCPUs (AMD EPYC 9755).", "the phases, bands and saddle relaxed again in PBEsol, in our DFT code, with steps from PET-MAD (96 atoms): 795 s on 8 vCPUs (AMD EPYC 9755).", "tighter PBEsol relaxations of the phases in our DFT code (96 atoms): 266 s on 8 vCPUs (AMD EPYC 9755).", "PBEsol single points in our DFT code, with a search for lower electronic states (96 atoms): 140 s on 8 vCPUs (AMD EPYC 9755).", "the phases, bands and saddle relaxed again in LDA, in our DFT code, with steps from PET-MAD (96 atoms): 1,204 s on 8 vCPUs (AMD EPYC 9755).", "tighter LDA relaxations of the phases in our DFT code (96 atoms): 151 s on 8 vCPUs (Intel Xeon 6975P-C).", "LDA single points in our DFT code, with a search for lower electronic states (96 atoms): 128 s on 8 vCPUs (AMD EPYC 9755).", "HSE06 single points in our DFT code, with a search for lower electronic states (96 atoms): 52 s on one H100.", "r²SCAN+rVV10 single points in our DFT code, with a search for lower electronic states and Berry phases (96 atoms): 1,466 s on 8 vCPUs (AMD EPYC 9755).", "r²SCAN single points in our DFT code, with a search for lower electronic states and Berry phases (96 atoms): 1,721 s on 8 vCPUs (AMD EPYC 9755).", "PBEsol single points in our DFT code, with a search for lower electronic states and Berry phases (96 atoms): 400 s on 8 vCPUs (AMD EPYC 9755).", "LDA single points in our DFT code, with a search for lower electronic states and Berry phases (96 atoms): 324 s on 8 vCPUs (AMD EPYC 9755).", "r²SCAN+rVV10 single points in our DFT code, with a search for lower electronic states (96 atoms): 228 s on 8 vCPUs (AMD EPYC 9755)."]}